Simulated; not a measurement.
{"formula": "NiMn2Se3", "space_group": "P2_1/m", "property": "magnetic moments under pressure", "method": {"name": "r²SCAN+rVV10, from cells of slightly less and more volume with the shape and atoms relaxed, at 0 K", "program": "dft", "known_error": "In our tests of r²SCAN on three strongly magnetic metals, the net moment's fall with pressure was within 12% of the measured one in two of them, but three times too small in YFe₂, and in 29 crystals whose d ln m/d ln V was 1 or more, another meta-GGA found no magnetic order in half, and typically differed by a factor of two in the rest."}, "notes": ["The remaining notes are on the crystal's structure and ground state.", "Without a U, r²SCAN+rVV10 can turn an insulating sulfide or selenide with moments into a metal, as r²SCAN did GaV₄S₈ in our tests, though most such metals had no gap in HSE06 either.", "r²SCAN+rVV10 can give a metal moments that are too large, or that the real one lacks, and can choose the wrong order.", "r²SCAN's large moments on Mn made several metals' volumes over 5% too large in our tests."], "caution": "The crystal's structure or ground state is in some doubt; see the notes after the results.", "values": {"log_moment_slope_with_log_volume": 0.44, "hydrostatic_bulk_modulus_GPa": 39.3}, "structure": {"cell": {"a": 6.955, "b": 3.654, "c": 9.162, "beta": 84.11}, "sites": [["Ni", "2e", 0.0799, 0.25, 0.4187], ["Mn", "2e", 0.155, 0.25, 0.6965], ["Mn", "2e", 0.7319, 0.25, 0.0085], ["Se", "2e", 0.4363, 0.25, 0.8369], ["Se", "2e", 0.7348, 0.25, 0.5009], ["Se", "2e", 1.075, 0.25, 0.1619]], "relaxed_in": "r²SCAN+rVV10", "starting_structure": "a calculated one from the Open Quantum Materials Database"}, "ground_state": {"method": "r²SCAN+rVV10", "program": "dft", "energy_above_hull_meV_per_atom": 104, "magnetic_order": "antiferromagnetic", "kind_of_order_is_decided_in_this_method": false}, "notes_on_the_results": {"notes": ["With 2% less and more volume (steps of 0.02 in ln V), and the shape and atoms relaxed, in the same magnetic order, the pressure changes by +0.85 and −0.72 GPa, which is a bulk modulus of 39.3 GPa. Each 1% of volume changes a by 0.56%, b by 0.19% and c by 0.25%, and the angles too.", "The integral of the spin density's size, which is 1.66 μB per atom, changes by −0.93% when squeezed and by +0.84% when stretched, so d ln m/d ln V is 0.44.", "The remaining notes are on the crystal's structure and ground state.", "The crystal's relaxation moved far from the starting structure.", "The crystal's strongest bonds, judged by their lengths, formed layers before its relaxation, and now form a three-dimensional network.", "The magnetic order is undecided, since the lowest states are too close to rank with confidence.", "Against the structure on which the magnetic orders were first compared, the lowest one's relaxation strains the crystal by up to 1.3% and shifts atoms by up to 0.14 Å."]}, "run_times": {"this_property": ["r²SCAN+rVV10 relaxation in a fixed cell, 7 runs (24 atoms, 216 k-points, spin-polarised): from 2.4 min (4 steps) to 3.6 min (5 steps) on 16 vCPUs (AMD EPYC), summing to 22 min."]}}